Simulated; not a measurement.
{"material": "amorphous Al₇₅Ge₂₀Zr₅ oxide", "family": "silicate glasses and oxynitrides", "design": {"base": "Al", "second": "Ge", "second_percent": 20, "third": "Zr", "third_percent": 5, "fourth": null, "fourth_percent": 0, "nitrogen": 0}, "nominal_atomic_percent": {"Al": 28.57, "Ge": 7.62, "O": 61.9, "Zr": 1.9}, "method": "One cell of this glass, which learned potentials quenched from the melt and DFT then relaxed. One cell's values scatter about the glass's. Springs kept the hot anions from pairing. So fast a quench leaves more disorder than a real glass has, and the composition may really crystallise or unmix. VASP then calculated the cells in r²SCAN+rVV10 at one k-point, without spin. A cell counts as relaxed if no force is over 0.15 eV/Å. A learned potential proposes how the ions follow a strain or a field, and directions in which it slides are pinned. That can leave one cell's modulus a fifth too high. The moduli are Voigt's averages, an upper bound. Neighbours are counted within 1.32 times the cation's usual distance to its three nearest anions, and their means are over the cations. The mean bond length averages each kind of bond's median. The formation energy is from the elements' crystals and molecules, whose runs had their own cutoff and k-meshes, with no correction. The electrons' responses are plain r²SCAN's. The spectrum is of independent electrons on a finer mesh, with the empty bands raised by HSE06's shift. Tauc's line is fitted where α is 30,000 to 200,000 per cm, and no gap is given where it ends well below the cells' lowest transitions. The index is at 633 nm, from ε∞ in a finite field, with that spectrum's dispersion.", "check_against_measurements": {"summary": "Against measurements on dense films and bulk glasses of oxides and oxynitrides, this method's mean error, and its root-mean-square error in a change, were: density 1% low and 5% (45 cases); Young's modulus 18% low and 21% (29 cases); index 1% high and 3% (34 cases); dielectric constant κ 3% low and 37% (76 cases); Tauc gap 13% low and 23% (31 cases, and 1 with no value). Over amorphous materials of all sorts, they were 1% high and 2% for 50 bond lengths, and 1% high and 13% for 53 coordination numbers. No formation energy or thermal conductivity was compared.", "properties": {"density": {"bar": "met", "least_change_taken_as_resolved": "12%"}, "Young's modulus": {"bar": "missed, with an error in a change of 21% (23% among films), against a bar of 11% and 64% for predicting no change", "least_change_taken_as_resolved": "26%"}, "refractive index": {"bar": "missed, with an error in a change of 4.1% among films, against a bar of 3.5% and 19% for predicting no change", "least_change_taken_as_resolved": "7%"}, "dielectric constant κ": {"bar": "missed, with an error in a change of 37% (45% among films), against a bar of 15% and 90% for predicting no change", "least_change_taken_as_resolved": "45%"}, "Tauc gap": {"bar": "missed, with an error in a change of 23%, against a bar of 9% and 39% for predicting no change", "least_change_taken_as_resolved": "26%"}, "mean bond length": {"bar": "missed, with an error in a change of 2.7% among films, against a bar of 2% and 22% for predicting no change", "least_change_taken_as_resolved": "4%"}, "mean coordination number": {"bar": "missed, with an error in a change of 13% (15% among films), against a bar of 10% and 69% for predicting no change", "least_change_taken_as_resolved": "17%"}}}, "atoms_in_the_cell": {"Al": 28, "Ge": 7, "O": 60, "Zr": 2}, "density_g_per_cm3": 3.732, "youngs_modulus_gpa": 138.624, "mean_coordination": 4.784, "mean_bond_length_angstrom": 1.837, "formation_energy_ev_per_atom": -2.922, "bulk_modulus_gpa": 97.973, "shear_modulus_gpa": 54.828, "failures": [], "structure_from_the_learned_potential": {"cubic_cell_side_angstrom": 10.221, "positions_angstrom": {"Al": [[0.255, 9.312, 7.304], [0.981, 4.747, 1.373], [9.326, 5.547, 3.581], [1.202, 6.631, 5.932], [8.782, 7.628, 5.418], [2.337, 9.333, 4.784], [8.221, 0.275, 5.689], [9.484, 7.42, 1.151], [5.638, 0.088, 3.723], [3.788, 3.999, 1.382], [2.991, 4.859, 8.756], [2.091, 9.9, 9.922], [3.728, 1.99, 4.922], [6.174, 7.177, 4.681], [0.42, 0.133, 2.179], [9.064, 2.757, 3.557], [8.079, 4.356, 6.148], [8.979, 6.58, 8.342], [7.576, 1.301, 1.58], [3.608, 7.777, 7.222], [8.173, 8.71, 2.968], [0.744, 1.229, 4.98], [7.647, 9.793, 8.921], [5.113, 0.256, 6.51], [4.129, 5.321, 5.548], [6.424, 7.102, 7.434], [2.015, 4.08, 4.099], [5.01, 9.498, 8.94]], "Ge": [[9.715, 1.986, 0.149], [0.176, 3.722, 8.071], [4.026, 8.239, 2.546], [6.493, 3.682, 0.154], [4.375, 1.115, 1.088], [5.389, 3.255, 7.344], [1.628, 7.258, 9.616]], "O": [[6.233, 9.272, 10.181], [5.403, 8.438, 3.762], [4.33, 4.659, 7.279], [7.14, 10.117, 2.675], [7.688, 5.778, 7.132], [8.91, 9.223, 4.656], [7.422, 2.449, 3.03], [8.08, 2.968, 0.645], [3.755, 0.301, 9.828], [2.302, 5.402, 5.325], [10.107, 6.532, 4.793], [7.786, 7.637, 1.441], [0.56, 3.289, 0.609], [9.251, 1.64, 4.982], [7.896, 7.044, 3.858], [9.726, 5.115, 8.855], [10.048, 7.437, 9.728], [2.365, 8.359, 0.556], [8.466, 0.525, 0.044], [5.084, 7.564, 8.619], [6.568, 3.433, 6.027], [1.349, 0.214, 3.639], [2.536, 6.613, 8.143], [3.284, 2.317, 1.563], [9.951, 5.931, 1.939], [1.874, 5.619, 0.042], [4.446, 1.933, 6.65], [3.846, 0.116, 5.019], [6.233, 0.131, 7.947], [7.1, 7.933, 6.03], [5.962, 1.718, 0.779], [1.135, 10.204, 6.095], [0.215, 3.99, 3.498], [9.88, 2.129, 8.606], [8.133, 4.42, 4.319], [1.978, 2.446, 4.862], [2.621, 8.117, 3.472], [8.818, 10.006, 7.369], [2.471, 4.635, 2.426], [5.563, 4.114, 1.8], [3.981, 3.77, 4.597], [9.712, 3.91, 6.461], [9.961, 7.525, 6.974], [3.993, 9.456, 7.461], [2.283, 7.991, 6.007], [6.846, 5.379, 9.976], [4.825, 6.934, 6.215], [1.888, 3.798, 7.964], [1.423, 9.046, 8.566], [4.379, 9.996, 2.237], [9.486, 1.49, 2.224], [7.678, 7.802, 8.683], [5.527, 5.6, 4.361], [4.656, 7.058, 1.481], [9.817, 8.808, 2.169], [5.069, 1.81, 3.719], [4.14, 4.288, 9.929], [6.349, 2.973, 8.727], [0.935, 0.613, 0.553], [6.487, 0.31, 5.349]], "Zr": [[6.229, 7.204, 0.27], [6.024, 3.646, 3.768]]}}, "structure_relaxed_by_dft": {"cubic_cell_side_angstrom": 10.23, "positions_angstrom": {"Al": [[0.254, 9.324, 7.323], [0.986, 4.762, 1.38], [9.332, 5.553, 3.583], [1.208, 6.649, 5.919], [8.778, 7.628, 5.428], [2.341, 9.344, 4.793], [8.226, 0.269, 5.7], [9.487, 7.431, 1.154], [5.639, 0.083, 3.727], [3.792, 4.023, 1.375], [2.988, 4.869, 8.76], [2.102, 9.926, 9.928], [3.735, 1.989, 4.923], [6.166, 7.185, 4.687], [0.417, 0.13, 2.19], [9.07, 2.759, 3.565], [8.09, 4.359, 6.15], [8.996, 6.591, 8.348], [7.587, 1.299, 1.583], [3.622, 7.778, 7.229], [8.17, 8.716, 2.976], [0.744, 1.231, 4.993], [7.654, 9.806, 8.938], [5.118, 0.257, 6.52], [4.134, 5.324, 5.544], [6.435, 7.105, 7.445], [2.02, 4.08, 4.098], [5.015, 9.508, 8.952]], "Ge": [[9.731, 1.99, 0.17], [0.176, 3.713, 8.08], [4.012, 8.248, 2.529], [6.508, 3.684, 0.155], [4.38, 1.129, 1.092], [5.392, 3.265, 7.351], [1.638, 7.277, 9.628]], "O": [[6.236, 9.271, 10.194], [5.395, 8.445, 3.759], [4.325, 4.666, 7.276], [7.141, 10.125, 2.678], [7.707, 5.789, 7.131], [8.906, 9.225, 4.664], [7.432, 2.457, 3.024], [8.095, 2.965, 0.64], [3.767, 0.314, 9.832], [2.304, 5.414, 5.321], [10.105, 6.533, 4.807], [7.788, 7.64, 1.449], [0.569, 3.305, 0.611], [9.256, 1.628, 4.984], [7.898, 7.049, 3.865], [9.744, 5.124, 8.849], [10.057, 7.443, 9.741], [2.394, 8.385, 0.559], [8.471, 0.517, 0.052], [5.092, 7.569, 8.621], [6.574, 3.445, 6.03], [1.343, 0.208, 3.651], [2.549, 6.623, 8.155], [3.291, 2.341, 1.566], [9.958, 5.941, 1.945], [1.879, 5.634, 0.05], [4.456, 1.934, 6.649], [3.849, 0.118, 5.029], [6.24, 0.13, 7.959], [7.098, 7.939, 6.036], [5.975, 1.72, 0.779], [1.129, 10.206, 6.104], [0.215, 3.994, 3.502], [9.897, 2.117, 8.627], [8.142, 4.423, 4.324], [1.982, 2.443, 4.859], [2.616, 8.125, 3.48], [8.823, 10.007, 7.379], [2.477, 4.648, 2.429], [5.57, 4.12, 1.795], [3.981, 3.772, 4.595], [9.711, 3.878, 6.467], [9.976, 7.541, 6.98], [3.998, 9.461, 7.47], [2.294, 8.0, 6.013], [6.865, 5.384, 9.971], [4.832, 6.933, 6.216], [1.892, 3.8, 7.967], [1.419, 9.054, 8.587], [4.374, 10.01, 2.242], [9.494, 1.49, 2.227], [7.689, 7.806, 8.693], [5.528, 5.603, 4.357], [4.656, 7.05, 1.479], [9.817, 8.819, 2.172], [5.078, 1.808, 3.719], [4.14, 4.295, 9.926], [6.356, 2.975, 8.733], [0.943, 0.614, 0.57], [6.491, 0.303, 5.355]], "Zr": [[6.235, 7.206, 0.27], [6.03, 3.65, 3.768]]}}, "run_times": ["melt and quench on the learned potential PET-MAD-S 1.6 (with VASP's single points, to correct its pressure), 6 runs (97 to 100 atoms): 6,809 to 7,153 s each on 4 vCPUs (AMD EPYC).", "r²SCAN+rVV10 relaxation in VASP, 6 runs (97 to 100 atoms): 329 to 530 s each on 16 vCPUs (AMD EPYC, Intel Xeon).", "r²SCAN response to a field in VASP, 4 runs (97 to 100 atoms): 599 to 2,331 s each on 16 vCPUs (AMD EPYC, Intel Xeon).", "r²SCAN+rVV10 force constants in VASP, 4 runs (97 to 100 atoms): 668 to 944 s each on 16 vCPUs (AMD EPYC, Intel Xeon).", "r²SCAN+rVV10 elastic constants in VASP, 6 runs (97 to 100 atoms): 1,176 to 2,446 s each on 16 vCPUs (AMD EPYC, Intel Xeon).", "HSE06 levels in VASP, 4 runs (97 to 100 atoms): 111 to 287 s each on 16 vCPUs (Intel Xeon).", "r²SCAN optical spectrum in VASP, 4 runs (97 to 100 atoms): 539 to 1,205 s each on 16 vCPUs (AMD EPYC, Intel Xeon)."]}